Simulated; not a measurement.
{"formula": "CaClF", "space_group": "P4/nmm", "property": "effective masses", "method": {"name": "r²SCAN without spin–orbit coupling or phonons, as the bare bands' conductivity masses, averaged over each edge's carriers at 300 K", "program": "The DFT code and BoltzTraP2 26.3.1", "known_error": "We have no test on bands as narrow as its holes', whose masses depend strongly on the functional, and whose real carriers often hop as small polarons, while in our tests the electrons' masses of 12 semiconductors were 8% off HSE06's."}, "notes": ["A carrier's mass is the harmonic mean over directions.", "The distance to the next band is the least at one k-point, among the states within 0.1 eV of the edge.", "Coordinates of k are in the reciprocal axes of the conventional cell.", "The remaining notes are on the crystal's structure and ground state.", "The gap of a halide in r²SCAN is typically 25 to 35% too narrow, by our tests."], "values": {"electron_mass_mₑ": 0.67, "electron_masses_by_direction_mₑ": {"in the ab plane": 0.56, "along c": 1.1}, "electron_density_of_states_mass_mₑ": 0.69, "effective_density_of_conduction_states_at_300_K_per_cm3": 1.4e+19, "conduction_bottom_at": "Γ", "distance_to_the_next_conduction_band_eV": 0.85, "hole_mass_mₑ": 7.7, "hole_masses_by_direction_mₑ": {"in the ab plane": 7.7, "along c": 7.8}, "hole_density_of_states_mass_mₑ": 17, "effective_density_of_valence_states_at_300_K_per_cm3": 1.8e+21, "valence_top_at": "near k = (0.12, 0.12, 0)", "distance_to_the_next_valence_band_eV": 0.0}, "structure": {"origin_choice": 2, "cell": {"a": 3.867, "c": 6.871}, "sites": [["Ca", "2c", 0.25, 0.25, 0.1932], ["Cl", "2c", 0.25, 0.25, 0.6465], ["F", "2a", 0.75, 0.25, 0]], "relaxed_in": "r²SCAN", "starting_structure": "a measured one from the Crystallography Open Database"}, "ground_state": {"method": "r²SCAN", "program": "dft", "energy_above_hull_meV_per_atom": 0, "magnetic_order": "none"}, "run_times": {"this_property": ["r²SCAN single point with band energies, 7 runs (6 atoms, 100 k-points): from 4 s (bands at 4 k-points) to 10 s (bands at 320 k-points) on 4 vCPUs (AMD EPYC), summing to 49 s.", "BoltzTraP2, band interpolation and Boltzmann transport (6 atoms, 4 bands, 557 irreducible k-points): 34 s on 4 vCPUs (Intel Xeon).", "Together these used 5.5 vCPU-minutes."]}}